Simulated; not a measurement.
{"formula": "BaAg5In", "space_group": "Pnma", "property": "vacancy", "of": {"defect": "Ba vacancy", "charge": 0}, "method": {"name": "r²SCAN supercell, relaxed in a fixed cell", "program": "dft", "known_error": "In 25 pure metals the vacancy's energy was 0.3 eV from the measured one on average and up to 1.1 eV off; no alloy or metallic compound was checked, and of magnetic compounds only two oxides, whose O vacancies were 0.3 and 0.9 eV too high."}, "notes": ["It is in a supercell of 56 atoms that repeats every 10.9 Å.", "In the compound the chemical potential of Ba is at most its element's, and wherever it is lower, the vacancy costs less by as much."], "caution": "Some of these results are doubtful; see the notes after them.", "structure": {"cell": {"a": 9.277, "b": 5.809, "c": 11.561}, "sites": [["Ba", "4c", 0.2385, 0.25, 0.0592], ["Ag", "4c", 0.0921, 0.25, 0.5186], ["Ag", "4c", 0.1774, 0.25, 0.758], ["Ag", "4c", 0.4267, 0.25, 0.5953], ["Ag", "8d", 0.0674, 0.0046, 0.3079], ["In", "4c", 0.3504, 0.25, 0.3572]], "relaxed_in": "r²SCAN", "starting_structure": "a calculated one from the Alexandria database"}, "values": {"formation_energy_with_its_atom_put_in_its_element_eV": 2.67, "the_same_with_no_atom_moved_eV": 3.17, "element_as": "bcc Ba (space group Im-3m)", "change_of_net_moment_muB": 0.0}, "ground_state": {"method": "r²SCAN", "program": "dft", "energy_above_hull_meV_per_atom": 1, "magnetic_order": "none"}, "notes_on_the_results": {"notes": ["Relaxing moves the nearest atoms: 15 Ag by between 0.60 Å inwards and 0.16 Å outwards; 4 In by 0.05 to 0.18 Å inwards. The distances that shorten by 0.4 Å or more, to under 3.6 Å, are 2 Ag–Ag from 3.40 to 2.97 Å, 2 Ag–In from 3.61 to 3.15 Å and 2 Ag–Ag from 3.89 to 3.20 Å.", "One Ag lies 8.0 Å away, about as far as the supercell reaches, yet its bond to one Ag, which is 8.1 Å from the defect, goes from 3.23 to 3.33 Å. So the distortion may be that of the defect and its copies together, and a lone one's may differ. A learned potential (PET-OMat) gave DFT its first guess, and found no other low minimum by pushing the atoms around this vacancy. From the undistorted crystal, DFT reached the same energy."]}, "run_times": {"this_property": ["The learned potential PET-OMat, relaxations of a supercell with a vacancy (55 atoms, 1 defect position): 29 s on 16 vCPUs (AMD EPYC).", "r²SCAN relaxation in a fixed cell, 3 runs (16 k-points): from 38 s (56 atoms, 4 steps) to 64 s (55 atoms, 7 steps) on 16 vCPUs (AMD EPYC), summing to 2.5 min.", "r²SCAN single point, 7 runs: from 30 s (55 atoms, 16 k-points) to 3.2 min (55 atoms, 128 k-points) on 16 vCPUs, summing to 9.6 min.", "r²SCAN single point (28 atoms, 32 k-points): 29 s on 4 vCPUs (AMD EPYC).", "Together these used 3.4 vCPU-hours.", "Its runs, timed or not, include those on the perfect crystal, but not any shared ones behind its element's energy."]}}